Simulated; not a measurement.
{"formula": "K2FePu3O12", "space_group": "C2/m", "property": "relaxed structure and formation energy", "method": {"name": "r²SCAN", "program": "dft", "known_error": "On compounds of Pa to Cm in our tests, with or without rVV10, it missed over 50 measured formation enthalpies by 0.07 to 0.08 eV per atom and 147 volumes by 2.2% on average."}, "notes": ["A learned potential took the relaxation's first steps, and DFT finished it. No distortion of lower symmetry was looked for, except any that an order of spins or orbitals brings, so the crystal may be unstable against one.", "The values with spin–orbit coupling rest on a further run, with no atom moved and the spins started along c. All the others leave it out. With Pa to Cm we haven't tested the coupling's effect on the formation energy against measurement, and it can differ much between functionals and between programs.", "The hull is built from a list of measured and predicted phases of these elements, in the same method. Most of those were relaxed by a learned potential and then loosely by DFT, which in a few left the potential's cell as it was.", "In our tests the cohesive energies of 22 transition metals missed by 0.4 eV per atom on average, and a compound carries its elements' errors in proportion.", "In our tests the cohesive energies of Th to Cm missed by up to 1 eV per atom.", "The density takes Pu's mass number as 244.", "A label such as Pu1 counts that element's sites, in the structure's order.", "Our list of phases has no other structure of this formula, so none was compared.", "A partly filled 5f shell has several states in r²SCAN, and a calculation can end in one that is up to 0.1 eV per atom above the lowest, with another gap and another ranking of the magnetic orders. An order of the 5f electrons can distort a crystal far more here than it really does: in our tests it strained a cubic one by 3.5%.", "The moments on plutonium are the spins alone, without the orbital moment, which opposes the spin and is usually as large or larger. The real moments on plutonium, and their order, may be quite different, or they may vanish.", "Plutonium has no stable isotope, so this crystal is radioactive.", "With spin–orbit coupling a gap in r²SCAN is usually too narrow, so it needn't be nearer the real one than the gap without.", "r²SCAN can choose the wrong magnetic order, or give one to a crystal that really has none."], "structure": {"cell": {"a": 12.44, "b": 7.781, "c": 7.427, "beta": 121.15}, "sites": [["K", "4i", 0.3191, 0, 0.4993], ["Fe", "2a", 0, 0, 0], ["Pu", "2c", 0, 0, 0.5], ["Pu", "4e", 0.25, 0.25, 0], ["O", "4i", 0.0539, 0, 0.2905], ["O", "4i", 0.3228, 0, 0.0808], ["O", "8j", 0.1283, 0.1823, 0.6615], ["O", "8j", 0.1293, 0.1824, 0.0665]], "relaxed_in": "r²SCAN", "before_relaxation": {"source": "a calculated one from the Alexandria database", "space_group": "R-3m", "cell": {"a": 7.84, "c": 17.648}, "sites": [["K", "6c", 0, 0, 0.3562], ["Fe", "3a", 0, 0, 0], ["Pu", "9d", 0.5, 0, 0.5], ["O", "18h", 0.1234, 0.8766, 0.9377], ["O", "18h", 0.1263, 0.8737, 0.1961]]}}, "values": {"formation_energy_eV_per_atom": -2.338, "energy_above_hull_meV_per_atom": 110, "cohesive_energy_eV_per_atom": 5.13, "band_gap_eV": 0.81, "gap_is_direct": false, "least_direct_gap_eV": 0.86, "density_g_per_cm3": 5.71, "volume_Å3_per_atom": 17.09, "magnetic_order": "ferromagnetic", "kind_of_order_is_decided_in_this_method": true, "net_moment_μB_per_formula_unit": 10.0, "formation_energy_with_spin_orbit_eV_per_atom": -2.424, "band_gap_with_spin_orbit_eV": 0.63, "dimensions_of_bonding": 3, "is_polar": false, "nearest_neighbours_Å": {"Pu–O": 1.88, "Fe–O": 1.9, "K–O": 2.83}, "neighbours": {"K": "8 O at 2.83 to 3.47 Å [3 more O at 3.84 to 3.90 Å]", "Fe": "6 O (2 at 1.90 and 4 at 2.01 Å) [FeO₆ octahedron]", "Pu1": "6 O (2 at 1.99 and 4 at 2.00 Å) [PuO₆ octahedron]", "Pu2": "6 O (2 at 1.88, 2 at 2.10 and 2 at 2.23 Å) [PuO₆ octahedron, uneven bonds, angles 86 to 94°]", "O1": "1 Fe at 1.90 Å, 1 Pu at 1.99 Å and 1 K at 2.83 Å", "O2": "2 Pu at 2.10 Å (136° apart) and 1 K at 3.13 Å", "O3": "2 Pu at 2.00 and 2.23 Å (135° apart) and 2 K at 2.96 and 3.47 Å", "O4": "1 Pu at 1.88 Å, 1 Fe at 2.01 Å and 1 K at 3.17 Å"}, "shortest_distances_of_other_pairs_Å": {"Fe–Pu": 3.67, "K–Fe": 3.78, "K–Pu": 3.87, "Pu–Pu": 3.89}, "lowest_mixture_of_other_formulas": [{"formula": "K2Pu2O7", "space_group": "P-1", "share_of_atoms": 0.611, "formation_energy_eV_per_atom": -2.639, "structure_is_by_analogy": true}, {"formula": "FeO2", "space_group": "P4_2/mnm", "share_of_atoms": 0.167, "formation_energy_eV_per_atom": -1.422, "structure_is_from": "our own calculations"}, {"formula": "PuO2", "space_group": "Fm-3m", "share_of_atoms": 0.167, "formation_energy_eV_per_atom": -3.581, "structure_is_from": "the Materials Project"}, {"formula": "O2", "space_group": "C2/m", "share_of_atoms": 0.056, "formation_energy_eV_per_atom": -0.028, "structure_is_from": "the Materials Project"}], "energy_above_that_mixture_meV_per_atom": 110}, "notes_on_the_results": {"notes": ["The crystal's relaxation began in space group R-3m with 18 atoms in the primitive cell, and didn't keep that symmetry.", "Through its 6 O, Fe shares corners with 6 Pu. Through its 6 O, each Pu shares corners with 2 Fe and 4 Pu (Pu–O–Pu 135 to 136°). That count leaves out K.", "The formation energy is relative to bcc K, ferromagnetic bcc Fe, distorted δ-Pu (not its usual form, antiferromagnetic in r²SCAN, unlike the real metal) and O₂ molecules.", "The band gap is indirect, from a point near k = (1, 0.29, −0.5) to Γ. Both edges of the gap belong to the majority spin. The least direct gap within one spin lies at the zone-boundary point k = (1, 0, −0.5). r²SCAN puts the filled 5f levels of plutonium too high and the empty ones too low, so the real gap may be much wider than r²SCAN's, as it was by 1.5 to 2 eV in our tests of three dioxides. Here k is in the reciprocal axes of the conventional cell."]}, "run_times": {"relaxation_and_ground_state": ["The learned potential PET-OMat, first guess at the structure, which DFT may not use (18 atoms): 9 s on 4 vCPUs (Intel Xeon).", "r²SCAN single point, 7 runs (18 atoms): from 28 s (98 k-points, light settings) to 81 s (98 k-points, spin-polarised, light settings) on 4 vCPUs (Intel Xeon), summing to 7.3 min.", "r²SCAN single point, 26 runs (spin-polarised): from 10 s (18 atoms, 128 k-points, light settings) to 4.8 min (36 atoms, 64 k-points, light settings) on 16 vCPUs, summing to 43 min.", "r²SCAN relaxation, 4 runs (spin-polarised): from 77 s (18 atoms, 5×5×5 k-mesh, 6 steps) to 34 min (36 atoms, 32 k-points, 25 steps) on 16 vCPUs (Intel Xeon), summing to 53 min.", "r²SCAN single point with band energies, 3 runs (18 atoms, spin-polarised): from 32 s (48 k-points, bands at 14 k-points) to 93 s (5×5×5 k-mesh, bands at 146 k-points) on 16 vCPUs (Intel Xeon), summing to 3.3 min.", "r²SCAN+SOC single point with band energies, 2 runs (18 atoms, 48 k-points): 4.3 min (bands at 14 k-points) and 11 min (with a search for the band edges over many further k-points) on 16 vCPUs (Intel Xeon).", "Together these used 31 vCPU-hours."]}}